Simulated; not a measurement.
{"formula": "Sr4Cr3O9", "space_group": "P1", "property": "relaxed structure and formation energy", "method": {"name": "r²SCAN+U (U = 1 eV on Cr)", "program": "dft", "known_error": "On oxides and halides with a U in our tests, it missed measured formation enthalpies by 0.03 eV per atom and volumes by 1% on average. Its competing phases and elements may have used any of our builds. Put on one zero, their energies agreed within 0.13 meV per atom in nine of ten, but about one magnetic run in fifty ended in another state."}, "notes": ["DFT took every step of the relaxation. No distortion of lower symmetry was looked for, except any that an order of spins or orbitals brings, so the crystal may be unstable against one.", "The hull is built from a list of measured and predicted phases of these elements, in the same method. Most of those were relaxed by a learned potential and then loosely by DFT, which in a few left the potential's cell as it was.", "The energies of the metals with a U, and of O₂, F₂ and Cl₂, each have a shift that is fitted to measured formation enthalpies.", "A label such as Sr1 counts that element's sites, in the structure's order.", "The formation energy is relative to fcc Sr (ferromagnetic in r²SCAN, unlike the real metal; the moments lower that metal by about 8 meV per Sr atom), Cr's fitted energy and O₂'s fitted energy.", "Its gap is called direct or indirect in the zone of the magnetic cell, which is twice as large as the crystal's primitive cell and folds its bands.", "In our tests on oxides, the gap in r²SCAN with a U missed measured ones by 0.5 eV on average, and was about as often too wide as too narrow.", "r²SCAN+U can choose the wrong magnetic order, or give one to a crystal that really has none.", "With a U, an order of the d orbitals can distort a crystal far more than it really does."], "caution": "Some of these results are doubtful; see the notes after them.", "structure": {"cell": {"a": 7.762, "b": 9.66, "c": 9.662, "alpha": 60.03, "beta": 89.86, "gamma": 89.9}, "sites": [["Sr", "1a", 0, 0, 0], ["Sr", "1a", 0.0001, 0.2684, 0.3628], ["Sr", "1a", 0.2414, 0.9414, 0.3888], ["Sr", "1a", 0.2444, 0.3038, 0.6676], ["Sr", "1a", 0.2438, 0.6618, 0.0311], ["Sr", "1a", 0.4989, 0.3181, 0.3636], ["Sr", "1a", 0.4989, 0.9528, 0.0456], ["Sr", "1a", 0.5039, 0.6409, 0.6791], ["Sr", "1a", 0.7547, 0.3325, 0.6963], ["Sr", "1a", 0.7555, 0.608, 0.0587], ["Sr", "1a", 0.7572, 0.9673, 0.3374], ["Sr", "1a", 0.9982, 0.637, 0.7289], ["Cr", "1a", 0.1096, 0.9677, 0.6993], ["Cr", "1a", 0.2261, 0.3035, 0.0241], ["Cr", "1a", 0.3363, 0.6376, 0.3621], ["Cr", "1a", 0.4361, 0.9698, 0.6945], ["Cr", "1a", 0.5591, 0.3051, 0.0301], ["Cr", "1a", 0.6616, 0.6368, 0.3637], ["Cr", "1a", 0.7697, 0.9735, 0.6987], ["Cr", "1a", 0.8865, 0.2998, 0.0314], ["Cr", "1a", 0.999, 0.6307, 0.3642], ["O", "1a", 0.0466, 0.1383, 0.1825], ["O", "1a", 0.0519, 0.3114, 0.8694], ["O", "1a", 0.0569, 0.4458, 0.0431], ["O", "1a", 0.1651, 0.6321, 0.5154], ["O", "1a", 0.1695, 0.4865, 0.3555], ["O", "1a", 0.1696, 0.7917, 0.2146], ["O", "1a", 0.269, 0.1192, 0.5244], ["O", "1a", 0.2709, 0.797, 0.7182], ["O", "1a", 0.2721, 0.9921, 0.8471], ["O", "1a", 0.3849, 0.1383, 0.1479], ["O", "1a", 0.3882, 0.3571, 0.859], ["O", "1a", 0.3919, 0.4227, 0.0801], ["O", "1a", 0.4984, 0.4785, 0.5221], ["O", "1a", 0.4985, 0.797, 0.3615], ["O", "1a", 0.5004, 0.6379, 0.2032], ["O", "1a", 0.6053, 0.1377, 0.6532], ["O", "1a", 0.6046, 0.9295, 0.5705], ["O", "1a", 0.6084, 0.8436, 0.8598], ["O", "1a", 0.7238, 0.1527, 0.0066], ["O", "1a", 0.7258, 0.28, 0.2023], ["O", "1a", 0.7277, 0.4755, 0.8809], ["O", "1a", 0.827, 0.6445, 0.5125], ["O", "1a", 0.8293, 0.4787, 0.3714], ["O", "1a", 0.8317, 0.7835, 0.2106], ["O", "1a", 0.9404, 0.9554, 0.5541], ["O", "1a", 0.9436, 0.1294, 0.6867], ["O", "1a", 0.9485, 0.817, 0.8612]], "relaxed_in": "r²SCAN+U (U = 1 eV on Cr)", "before_relaxation": {"source": "a calculated one from the Materials Project", "space_group": "P3", "cell": {"a": 9.747, "c": 7.941}, "sites": [["Sr", "3d", 0.001, 0.3561, 0], ["Sr", "3d", 0.0071, 0.6595, 0.7402], ["Sr", "3d", 0.0261, 0.6936, 0.2457], ["Sr", "3d", 0.3357, 0.0299, 0.4926], ["Cr", "1a", 0, 0, 0.016], ["Cr", "1a", 0, 0, 0.3557], ["Cr", "1a", 0, 0, 0.6836], ["Cr", "1b", "1/3", "2/3", 0.1464], ["Cr", "1b", "1/3", "2/3", 0.4874], ["Cr", "1b", "1/3", "2/3", 0.8239], ["Cr", "1c", "2/3", "1/3", 0.2515], ["Cr", "1c", "2/3", "1/3", 0.588], ["Cr", "1c", "2/3", "1/3", 0.9112], ["O", "3d", 0.0029, 0.8421, 0.5195], ["O", "3d", 0.0465, 0.1701, 0.8364], ["O", "3d", 0.1683, 0.0224, 0.1954], ["O", "3d", 0.1743, 0.6734, 0.9866], ["O", "3d", 0.1753, 0.5165, 0.3121], ["O", "3d", 0.1798, 0.5151, 0.657], ["O", "3d", 0.5044, 0.179, 0.754], ["O", "3d", 0.5054, 0.3174, 0.0656], ["O", "3d", 0.5229, 0.3579, 0.4287]]}}, "values": {"formation_energy_eV_per_atom": -2.762, "energy_above_hull_meV_per_atom": 10, "band_gap_eV": 1.06, "gap_is_direct": true, "least_direct_gap_eV": 1.06, "density_g_per_cm3": 5.16, "volume_Å3_per_atom": 13.07, "magnetic_order": "antiferromagnetic", "kind_of_order_is_decided_in_this_method": true, "net_moment_μB_per_formula_unit": 0.0, "dimensions_of_bonding": 3, "is_polar": true, "nearest_neighbours_Å": {"Cr–O": 1.89, "Sr–O": 2.4}, "neighbours": {"Sr1, Sr2, Sr11 and Sr12": "8 O at 2.40 to 2.79 Å [more O from 3.38 Å]", "Sr3, Sr4, Sr5 and Sr10": "9 O (8 at 2.40 to 2.87 and 1 at 3.26 to 3.31 Å) and 2 Cr at 3.16 to 3.29 Å", "Sr6 and Sr7": "8 O (6 at 2.49 to 2.68 and 2 at 3.01 to 3.05 Å) [more O from 3.36 Å]", "Sr8": "8 O at 2.50 to 3.09 Å [1 more O at 3.31 Å]", "Sr9": "8 O at 2.42 to 2.80 Å [1 more O at 3.31 Å]", "Cr1 and Cr8": "6 O at 1.96 to 2.01 Å and 1 Cr at 2.53 to 2.54 Å [CrO₆ octahedron, angles 81 to 98°]", "Cr2, Cr3, Cr6, Cr7 and Cr9": "6 O at 1.89 to 2.09 Å", "Cr4 and Cr5": "6 O at 1.94 to 2.04 Å and 2 Cr at 2.53 to 2.59 Å [CrO₆ octahedron, angles 79 to 104°]", "O1, O2, O3, O5, O6, O7, O8, O9, O19, O20, O21, O22, O23, O24, O25, O26 and O27": "2 Cr at 1.95 to 2.09 Å (78 to 84° apart) and 4 Sr at 2.43 to 3.05 Å", "O4": "2 Cr at 1.96 and 1.97 Å (84° apart) and 4 Sr at 2.45 to 3.09 Å", "O10 and O11": "2 Cr at 1.89 to 1.98 Å (84° apart) and 2 Sr at 2.42 to 2.59 Å", "O12 and O16": "2 Cr at 1.91 to 1.98 Å (83 to 84° apart) and 3 Sr (2 at 2.40 to 2.59 and 1 at 3.26 to 3.29 Å)", "O13, O14 and O15": "2 Cr at 1.99 Å (79° apart) and 4 Sr at 2.52 to 2.68 Å", "O17 and O18": "2 Cr at 1.90 to 1.97 Å (83 to 84° apart) and 4 Sr (2 at 2.40 to 2.63 and 2 at 3.30 to 3.36 Å)"}, "shortest_distances_of_other_pairs_Å": {"Sr–Sr": 3.48}, "lowest_mixture_of_other_formulas": [{"formula": "Sr9Cr5O18", "space_group": "Cmc2_1", "share_of_atoms": 0.667, "formation_energy_eV_per_atom": -2.804, "structure_is_from": "the Materials Project"}, {"formula": "SrCr2O4", "space_group": "Pmmn", "share_of_atoms": 0.292, "formation_energy_eV_per_atom": -2.66, "structure_is_from": "the Materials Project"}, {"formula": "SrO", "space_group": "Fm-3m", "share_of_atoms": 0.042, "formation_energy_eV_per_atom": -3.05, "structure_is_from": "the Materials Project"}], "energy_above_that_mixture_meV_per_atom": 10}, "measured": ["Measured on Sr4Cr3O9 (P3): volume 13.14 Å³/atom (diffraction)."], "notes_on_the_results": {"notes": ["The crystal's structure is within 0.1 Å of space group C2.", "The crystal's relaxation began in space group P3 with 48 atoms in the primitive cell, and didn't keep that symmetry.", "Through its 8 to 9 O, each Sr shares faces with 4 to 5 Sr and 2 to 3 Cr, edges with 2 to 4 Sr and 2 to 3 Cr, and corners with 4 to 5 Sr and 4 to 6 Cr. Through its 6 O, each Cr shares faces with 0 to 6 Sr and 2 Cr, edges with 0 to 9 Sr, and corners with 6 to 9 Sr.", "Occupations of the d shells' natural orbitals, out of 1 for each spin, with U = 1 eV on Cr: Cr5, majority 0.98 × 2, 0.95, 0.32, 0.31 and minority 0.25 × 2, 0.13, 0.10, 0.09; Cr8, majority 0.98 × 2, 0.96, 0.32 × 2 and minority 0.26, 0.25, 0.14, 0.11, 0.10; Cr2, majority 0.98, 0.97, 0.40, 0.39, 0.35 and minority 0.32 × 2, 0.23, 0.17, 0.16; Cr6, majority 0.98 × 2, 0.95, 0.33, 0.32 and minority 0.26 × 2, 0.14, 0.11, 0.10. Other sites are left out.", "The electrons with a U may settle in several states, and this is the lowest that a search found in this cell. The orbitals with a U have less symmetry than the starting structure, and the atoms were free to follow."]}, "run_times": {"relaxation_and_ground_state": ["The learned potential PET-OMat, first guess at the structure, which DFT may not use (48 atoms): 22 s on 4 vCPUs (AMD EPYC).", "r²SCAN+U single point, 6 runs (48 atoms, 18 k-points, spin-polarised): 3.2 to 24 min each on 4 vCPUs, summing to 66 min.", "r²SCAN+U single point, 2 runs (48 atoms, 18 k-points, spin-polarised): 16 to 20 s each on one H100 GPU.", "r²SCAN+U single point, 9 runs (48 atoms, spin-polarised, light settings): from 2.7 min to 6.5 min (both of those: 36 k-points) on 16 vCPUs (AMD EPYC), summing to 41 min.", "r²SCAN+U single point (96 atoms, 24 k-points, spin-polarised, light settings): 64 min on 32 vCPUs (AMD EPYC).", "r²SCAN+U search for the lowest filling of the orbitals, 4 runs (spin-polarised, light settings): from 2.4 min (96 atoms, 4 k-points) to 36 min (48 atoms, 9 k-points) on 16 vCPUs, summing to 48 min.", "r²SCAN+U search for the lowest filling of the orbitals (48 atoms, 9 k-points, spin-polarised, light settings): 4.3 min on one H100 GPU.", "r²SCAN+U search for the lowest filling of the orbitals (48 atoms, 8 k-points, spin-polarised, light settings): 15 min on 4 vCPUs (AMD EPYC 9R14).", "r²SCAN+U single point, 12 runs (48 atoms, spin-polarised): from 2.8 min (3×3×3 k-mesh) to 38 min (18 k-points) on 4 vCPUs, summing to 2.1 h.", "r²SCAN+U single point, 142 runs: from 37 s (48 atoms, 36 k-points, light settings) to 8.9 min (96 atoms, 32 k-points, spin-polarised) on 16 vCPUs, summing to 5.3 h.", "r²SCAN+U relaxation, 36 runs (spin-polarised): from 87 s (48 atoms, 3×3×3 k-mesh, 4 steps) to 2.1 h (96 atoms, 36 k-points, 39 steps) on 16 vCPUs (AMD EPYC), summing to 7.4 h.", "r²SCAN+U relaxation, 2 runs (48 atoms, spin-polarised): 10 s (64 k-points, 2 steps) and 13 s (18 k-points, 14 steps) on one H100 GPU.", "r²SCAN+U single point, with its SCF unconverged (96 atoms, 24 k-points, spin-polarised, light settings): 25 min on 16 vCPUs (AMD EPYC).", "r²SCAN+U relaxation (48 atoms, 64 k-points, spin-polarised, 28 steps): 2.4 h on 16 vCPUs (AMD EPYC).", "r²SCAN+U relaxation, unconverged (48 atoms, 64 k-points, spin-polarised, 30 steps): 60 min on 16 vCPUs (AMD EPYC).", "r²SCAN+U single point with band energies, 2 runs (96 atoms, 32 k-points, spin-polarised): 8.8 min (bands at 30 k-points) and 14 min (bands at 73 k-points) on 16 vCPUs (AMD EPYC).", "Together these used 342 vCPU-hours and 5.2 min of an H100."]}}